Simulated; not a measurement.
{"formula": "FePdSi", "space_group": "P4/nmm", "property": "band gap", "method": {"name": "HSE06, without phonons or spin–orbit coupling", "program": "dft", "known_error": "In our tests HSE06 closed several narrow gaps, of up to 0.3 eV, and an optical one of 0.75 eV. A zero can also be false where the real crystal has a lower symmetry."}, "notes": ["The remaining notes are on the crystal's structure and ground state.", "r²SCAN puts the magnetic metals Cr, Fe and Co too low in energy beside many of their compounds, so one that has been made can seem unstable, most of all where that element is among its competing phases.", "r²SCAN can give a metal moments that are too large, or that the real one lacks, and can choose the wrong order."], "values": {"band_gap_eV": 0.0}, "structure": {"origin_choice": 2, "cell": {"a": 3.526, "c": 6.272}, "sites": [["Fe", "2a", 0.75, 0.25, 0], ["Pd", "2c", 0.25, 0.25, 0.3655], ["Si", "2c", 0.25, 0.25, 0.7478]], "relaxed_in": "r²SCAN", "starting_structure": "a calculated one from the Alexandria database"}, "ground_state": {"method": "r²SCAN", "program": "dft", "energy_above_hull_meV_per_atom": 85, "band_gap_eV": 0.0, "magnetic_order": "ferromagnetic"}, "notes_on_the_results": {"notes": ["Neither spin has a gap at the Fermi level in HSE06.", "HSE06's result is from a start with a U on the d or f orbitals (but none in the result), which ends 4 meV per atom below the usual start, with no atom moved."]}, "run_times": {"this_property": ["HSE06 single point with band energies, 2 runs (6 atoms, 216 k-points, bands at 5 k-points, spin-polarised): 20 to 22 s each on 16 vCPUs (AMD EPYC).", "HSE06 single point (6 atoms, 216 k-points, spin-polarised): 14 s on 16 vCPUs (AMD EPYC).", "Together these used 15 vCPU-minutes."]}}